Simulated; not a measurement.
{"material": "P6₃/mmc AlTi₄N₃(0001) on Fm-3m ZrC(100)", "family": "joints between two conductors", "design": {"substrate": "ZrC", "film": "AlTi4N3", "fit": 1}, "method": "One abrupt interface between two stoichiometric slabs in vacuum, at 0 K, with the film strained to the substrate. Indices are on the axes of each space group's standard setting. Each crystal was relaxed beforehand in r²SCAN+rVV10 in VASP. The learned potential PET-MAD ranked its faces and endings, and with D3 chose the arrangement, and but for magnetic metals and some other magnets set the film's thinning and inner displacements and each slab's far face, which DFT holds as they are. r²SCAN+rVV10 in our DFT code (PAW, 480 eV, dipole correction) relaxed up to 6 Å on each side of the interface, and the same atoms of each slab alone, for up to three pairs of endings. The values are those of the pair with the highest work of separation less the cost of its two cuts, which is the potential's less what the bare slabs gain in DFT.", "check_against_measurements": {"summary": "The works were compared with published values for 30 pairs. The 6 pairs of solid elements, whose values rest on estimated surface energies, were 0.27 J/m² off (root mean square), but the 24 of a metal on a carbide, nitride or boride, mostly measured as liquid drops and then raised by 28% (the median by which the solid metals' calculated surface energies exceed their liquids' measured surface tensions), were 1.3 J/m² too high on average, and their differences hardly beat predicting none (1.15 against 1.26 J/m²). The work functions of 41 faces, nearly all of elements, were 0.31 eV off, and 0.11 eV too low on average. Works between other compounds, and the distance, are unchecked. About a fifth of the library was added after this comparison: most of its magnets, ordered alloys and semimetals, every crystal of over 24 atoms, and those with Pr, Nd or a noble gas.", "properties": {"work of separation": {"bar": "missed, with an error in a change of 1.18 J/m², against a bar of 0.45 and 1.44 for predicting no change", "least_change_taken_as_resolved": "1.45 J/m²"}, "contact potential": {"bar": "missed, with an error in a change of 0.41 eV, against a bar of 0.30 and 0.82 for predicting no change", "least_change_taken_as_resolved": "0.45 eV"}}}, "warnings": ["Nothing tests how far the two crystals would react in time, or whether this interface could be grown. Other faces, endings or oxygen contents can give very different values."], "substrate": {"formula": "ZrC", "space_group": "Fm-3m", "lattice_lengths_A": [4.705, 4.705, 4.705], "face": "(100)", "cells_in_the_ending": 1, "outer_planes_before_relaxing": "ZrC, ZrC at 2.4 Å", "on_the_relaxed_bare_face": "each element's outermost atom lies at a depth of 0.0 Å for C and 0.1 Å for Zr", "bare_work_function_eV": 4.18}, "film": {"formula": "AlTi4N3", "space_group": "P6_3/mmc", "lattice_lengths_A": [2.978, 2.978, 23.392], "face": "(0001)", "cells_in_the_ending": 1, "outer_planes_before_relaxing": "Ti, N at 1.2 Å, Ti at 2.4 Å", "on_the_relaxed_bare_face": "each element's outermost atom lies at a depth of 0.0 Å for Ti, 1.1 Å for N and 9.4 Å for Al", "note": "The lattice lengths are the unstrained crystal's, and the bare levels the strained film's.", "bare_work_function_eV": 4.89}, "fit": "16 cells of AlTi₄N₃(0001) on 11 of ZrC(100), with [5-720] along [01-2], in 121.8 Å² and 238 atoms; the film is strained by +1.1% and −2.1% in the plane and +0.4% along its normal", "values": {"work_of_separation_J_per_m2": 3.58, "shortest_distance_across_A": 2.18, "contact_potential_eV": 0.72}, "standard_errors": {}, "definitions": {"work_of_separation_J_per_m2": "The energy to part the interface into two relaxed slabs, with the film still strained.", "shortest_distance_across_A": "The shortest distance between an atom of the substrate and one of the film.", "contact_potential_eV": "The film's work function less the substrate's, on the bare faces that join."}, "search": ["the learned potential PET-MAD, with D3's dispersion, relaxed 32 placings of 2 pairs of endings, and has a work of separation of 4.43 J/m² for this one", "ZrC ends, before relaxing and in one cell of its face, in ZrC, ZrC at 2.4 Å", "AlTi₄N₃ ends, before relaxing and in one cell of its face, in Ti, N at 1.2 Å, Ti at 2.4 Å"], "other_endings": [], "bonding": "shortest distance across 2.18 Å (Ti–C, the film's atom first); contacts within 1.17 times their covalent radii and 0.7 Å of both atoms' shortest: Ti–C 18.1 per nm² at 2.18–2.64 Å, Ti–Zr 12.3 per nm² at 2.70–3.20 Å", "structure": {"cell_A": [[3.327, 9.982, 0.0], [-9.982, 6.654, 0.0], [0.0, 0.0, 34.56]], "symbols": "Zr C Zr C Zr C Zr C Zr C Zr C Zr C Zr C Zr C Zr C Zr C Zr C Zr C Zr C Zr C Zr C Zr C Zr C Zr C Zr C Zr C Zr C Zr C Zr C Zr C Zr C Zr C Zr C Zr C Zr C Zr C Zr C Zr C Zr C Zr C Zr C Zr C Zr C Zr C Zr C Zr C Zr C Zr C Zr C Zr C Zr C Zr C Zr C Zr C Zr C Zr C Zr C Zr C Zr C Zr C Al Ti N Ti N Ti N Ti Al Ti N Ti N Ti N Ti Al Ti N Ti N Ti N Ti Al Ti N Ti N Ti N Ti Al Ti N Ti N Ti N Ti Al Ti N Ti N Ti N Ti Al Ti N Ti N Ti N Ti Al Ti N Ti N Ti N Ti Al Ti N Ti N Ti N Ti Al Ti N Ti N Ti N Ti Al Ti N Ti N Ti N Ti Al Ti N Ti N Ti N Ti Al Ti N Ti N Ti N Ti Al Ti N Ti N Ti N Ti Al Ti N Ti N Ti N Ti Al Ti N Ti N Ti N Ti", "substrate_atoms": 110, "positions_from_the_learned_potential_A": [[-6.66, 6.65, 6.78], [-4.99, 8.31, 6.7], [-4.99, 8.32, 9.07], [-6.66, 6.65, 9.03], [-6.65, 6.65, 11.39], [-4.99, 8.32, 11.39], [-4.98, 8.32, 13.69], [-6.67, 6.66, 13.73], [-6.6, 6.65, 15.92], [-4.97, 8.28, 16.09], [-6.66, 9.98, 6.78], [-4.99, 11.64, 6.7], [-4.99, 11.65, 9.07], [-6.66, 9.98, 9.03], [-6.65, 9.98, 11.39], [-4.99, 11.65, 11.39], [-4.98, 11.65, 13.71], [-6.67, 9.98, 13.75], [-6.56, 9.99, 15.94], [-4.96, 11.61, 16.14], [-6.66, 13.31, 6.78], [-4.99, 14.97, 6.7], [-4.99, 14.97, 9.07], [-6.66, 13.31, 9.03], [-6.65, 13.31, 11.39], [-4.99, 14.97, 11.39], [-5.0, 14.99, 13.67], [-6.65, 13.33, 13.79], [-6.57, 13.34, 15.99], [-5.07, 15.08, 16.58], [-3.33, 3.33, 6.78], [-1.67, 4.99, 6.7], [-1.66, 4.99, 9.07], [-3.33, 3.33, 9.03], [-3.33, 3.33, 11.39], [-1.66, 4.99, 11.39], [-1.65, 4.98, 13.64], [-3.31, 3.32, 13.75], [-3.43, 3.31, 15.95], [-1.59, 4.98, 16.83], [-3.33, 6.65, 6.78], [-1.67, 8.31, 6.7], [-1.66, 8.32, 9.07], [-3.33, 6.65, 9.03], [-3.33, 6.65, 11.39], [-1.66, 8.32, 11.39], [-1.65, 8.3, 13.64], [-3.3, 6.64, 13.73], [-3.38, 6.65, 15.93], [-1.52, 8.18, 16.78], [-3.33, 9.98, 6.78], [-1.67, 11.64, 6.7], [-1.66, 11.65, 9.07], [-3.33, 9.98, 9.03], [-3.33, 9.98, 11.39], [-1.66, 11.65, 11.39], [-1.66, 11.63, 13.72], [-3.31, 9.96, 13.73], [-3.34, 10.0, 15.94], [-1.69, 11.67, 16.16], [-3.33, 13.31, 6.78], [-4.99, 4.99, 6.7], [-4.99, 4.99, 9.07], [-3.33, 13.31, 9.03], [-3.33, 13.31, 11.39], [-4.99, 4.99, 11.39], [-4.99, 4.99, 13.69], [-3.34, 13.32, 13.73], [-3.32, 13.29, 15.93], [-5.0, 5.02, 16.09], [3.32, 9.98, 6.78], [-8.32, 8.31, 6.7], [-8.32, 8.32, 9.07], [3.32, 9.98, 9.03], [0.0, 0.0, 11.39], [-8.32, 8.32, 11.39], [-8.33, 8.33, 13.65], [-0.0, 0.02, 13.79], [-0.02, 0.07, 16.01], [-8.38, 8.35, 16.72], [-0.0, 3.33, 6.78], [1.66, 4.99, 6.7], [1.66, 4.99, 9.07], [-0.0, 3.33, 9.03], [0.0, 3.33, 11.39], [1.66, 4.99, 11.39], [-8.32, 11.64, 13.66], [-0.0, 3.33, 13.8], [0.01, 3.33, 16.05], [-8.29, 11.58, 16.69], [-0.0, 6.65, 6.78], [1.66, 8.31, 6.7], [1.66, 8.32, 9.07], [-0.0, 6.65, 9.03], [0.0, 6.65, 11.39], [1.66, 8.32, 11.39], [1.66, 8.32, 13.72], [0.01, 6.64, 13.79], [0.06, 6.58, 16.03], [1.68, 8.32, 16.53], [-0.0, 9.98, 6.78], [-1.67, 1.66, 6.7], [-1.66, 1.66, 9.07], [-0.0, 9.98, 9.03], [0.0, 9.98, 11.39], [-1.66, 1.66, 11.39], [-1.67, 1.67, 13.65], [0.0, 9.96, 13.8], [-0.07, 9.94, 16.02], [-1.71, 1.78, 16.83], [-5.53, 12.55, 27.86], [-4.75, 11.02, 25.63], [-3.77, 12.41, 24.48], [-5.5, 12.55, 23.28], [-4.72, 11.03, 22.02], [-3.74, 12.42, 20.73], [-5.51, 12.54, 19.55], [-4.78, 11.1, 18.31], [1.95, 7.56, 27.86], [-7.24, 12.69, 25.63], [-6.26, 14.07, 24.48], [1.99, 7.56, 23.28], [-7.21, 12.67, 22.04], [-6.25, 14.04, 20.79], [1.99, 7.54, 19.62], [-7.36, 12.61, 18.48], [-5.32, 15.46, 27.86], [-4.54, 13.93, 25.63], [-6.89, 5.34, 24.48], [-5.29, 15.46, 23.28], [-4.5, 13.94, 22.02], [-6.83, 5.35, 20.74], [-5.27, 15.43, 19.61], [-4.56, 13.97, 18.43], [-0.54, 9.22, 27.86], [0.24, 7.7, 25.63], [1.22, 9.08, 24.48], [-0.5, 9.22, 23.28], [0.26, 7.71, 22.05], [1.24, 9.08, 20.82], [-0.47, 9.29, 19.64], [0.28, 7.87, 18.44], [2.16, 10.47, 27.86], [2.95, 8.94, 25.63], [-9.38, 7.0, 24.48], [2.2, 10.47, 23.28], [-7.0, 15.58, 22.05], [-9.36, 6.97, 20.8], [2.26, 10.43, 19.63], [-7.0, 15.46, 18.44], [-8.44, 8.39, 27.86], [-7.66, 6.86, 25.63], [-6.68, 8.25, 24.48], [-8.41, 8.39, 23.28], [-7.61, 6.86, 22.03], [-6.62, 8.24, 20.74], [-8.39, 8.36, 19.65], [-7.76, 6.86, 18.41], [-3.04, 10.88, 27.86], [-2.25, 9.36, 25.63], [-1.27, 10.75, 24.48], [-3.0, 10.89, 23.28], [-2.24, 9.38, 22.03], [-1.27, 10.79, 20.78], [-3.0, 10.91, 19.53], [-2.15, 9.34, 18.48], [-0.33, 12.13, 27.86], [0.45, 10.61, 25.63], [-1.9, 2.01, 24.48], [-0.3, 12.14, 23.28], [0.47, 10.62, 22.04], [-1.87, 2.02, 20.82], [-0.25, 12.18, 19.56], [0.64, 10.74, 18.53], [-0.96, 3.4, 27.86], [-0.17, 1.87, 25.63], [0.81, 3.26, 24.48], [-0.92, 3.4, 23.28], [-0.14, 1.86, 22.05], [0.82, 3.25, 20.82], [-0.84, 3.4, 19.64], [-0.11, 1.81, 18.45], [-8.23, 11.3, 27.86], [-7.45, 9.78, 25.63], [-6.47, 11.16, 24.48], [-8.2, 11.3, 23.28], [-7.41, 9.76, 22.04], [-6.43, 11.13, 20.77], [-8.21, 11.28, 19.67], [-7.6, 9.76, 18.43], [-2.83, 13.8, 27.86], [-2.04, 12.27, 25.63], [-4.39, 3.68, 24.48], [-2.79, 13.8, 23.28], [-2.03, 12.3, 22.02], [-4.37, 3.7, 20.72], [-2.75, 13.8, 19.51], [-1.95, 12.22, 18.32], [-3.45, 5.06, 27.86], [-2.67, 3.54, 25.63], [-1.69, 4.92, 24.48], [-3.42, 5.06, 23.28], [-2.65, 3.55, 22.03], [-1.68, 4.95, 20.8], [-3.36, 5.09, 19.5], [-2.39, 3.58, 18.42], [-0.75, 6.31, 27.86], [0.04, 4.78, 25.63], [1.01, 6.17, 24.48], [-0.71, 6.31, 23.28], [0.05, 4.79, 22.05], [1.01, 6.19, 20.82], [-0.65, 6.37, 19.63], [0.08, 4.85, 18.45], [-5.95, 6.73, 27.86], [-5.16, 5.2, 25.63], [-4.18, 6.59, 24.48], [-5.91, 6.73, 23.28], [-5.13, 5.21, 22.01], [-4.17, 6.6, 20.7], [-5.89, 6.72, 19.49], [-5.07, 5.17, 18.26], [-3.24, 7.97, 27.86], [-2.46, 6.45, 25.63], [-1.48, 7.84, 24.48], [-3.21, 7.98, 23.28], [-2.45, 6.46, 22.02], [-1.48, 7.86, 20.8], [-3.2, 7.99, 19.52], [-2.23, 6.48, 18.4], [-5.74, 9.64, 27.86], [-4.95, 8.11, 25.63], [-3.98, 9.5, 24.48], [-5.7, 9.64, 23.28], [-4.92, 8.12, 22.01], [-3.98, 9.52, 20.73], [-5.71, 9.64, 19.5], [-4.95, 8.15, 18.26]], "relaxed_positions_A": [[-6.66, 6.65, 6.78], [-4.99, 8.31, 6.7], [-4.99, 8.32, 9.07], [-6.66, 6.65, 9.03], [-6.65, 6.65, 11.39], [-4.99, 8.32, 11.39], [-4.98, 8.32, 13.71], [-6.67, 6.66, 13.75], [-6.6, 6.64, 15.95], [-4.97, 8.28, 16.08], [-6.66, 9.98, 6.78], [-4.99, 11.64, 6.7], [-4.99, 11.65, 9.07], [-6.66, 9.98, 9.03], [-6.65, 9.98, 11.39], [-4.99, 11.65, 11.39], [-4.99, 11.65, 13.72], [-6.67, 9.99, 13.77], [-6.55, 9.99, 15.98], [-4.95, 11.6, 16.1], [-6.66, 13.31, 6.78], [-4.99, 14.97, 6.7], [-4.99, 14.97, 9.07], [-6.66, 13.31, 9.03], [-6.65, 13.31, 11.39], [-4.99, 14.97, 11.39], [-4.99, 14.99, 13.68], [-6.65, 13.33, 13.79], [-6.56, 13.34, 16.01], [-5.03, 15.04, 16.46], [-3.33, 3.33, 6.78], [-1.67, 4.99, 6.7], [-1.66, 4.99, 9.07], [-3.33, 3.33, 9.03], [-3.33, 3.33, 11.39], [-1.66, 4.99, 11.39], [-1.66, 4.98, 13.65], [-3.31, 3.32, 13.77], [-3.45, 3.31, 15.99], [-1.61, 4.97, 16.84], [-3.33, 6.65, 6.78], [-1.67, 8.31, 6.7], [-1.66, 8.32, 9.07], [-3.33, 6.65, 9.03], [-3.33, 6.65, 11.39], [-1.66, 8.32, 11.39], [-1.66, 8.3, 13.64], [-3.3, 6.65, 13.75], [-3.4, 6.64, 15.96], [-1.54, 8.17, 16.79], [-3.33, 9.98, 6.78], [-1.67, 11.64, 6.7], [-1.66, 11.65, 9.07], [-3.33, 9.98, 9.03], [-3.33, 9.98, 11.39], [-1.66, 11.65, 11.39], [-1.66, 11.62, 13.72], [-3.31, 9.96, 13.74], [-3.36, 9.99, 15.97], [-1.69, 11.66, 16.14], [-3.33, 13.31, 6.78], [-4.99, 4.99, 6.7], [-4.99, 4.99, 9.07], [-3.33, 13.31, 9.03], [-3.33, 13.31, 11.39], [-4.99, 4.99, 11.39], [-5.0, 4.98, 13.7], [-3.34, 13.31, 13.73], [-3.32, 13.29, 15.95], [-5.0, 5.02, 16.07], [3.32, 9.98, 6.78], [-8.32, 8.31, 6.7], [-8.32, 8.32, 9.07], [3.32, 9.98, 9.03], [0.0, 0.0, 11.39], [-8.32, 8.32, 11.39], [-8.32, 8.33, 13.66], [0.01, 0.02, 13.8], [0.01, 0.06, 16.05], [-8.36, 8.35, 16.73], [-0.0, 3.33, 6.78], [1.66, 4.99, 6.7], [1.66, 4.99, 9.07], [-0.0, 3.33, 9.03], [0.0, 3.33, 11.39], [1.66, 4.99, 11.39], [-8.31, 11.64, 13.69], [-0.0, 3.32, 13.82], [0.01, 3.33, 16.1], [-8.28, 11.59, 16.68], [-0.0, 6.65, 6.78], [1.66, 8.31, 6.7], [1.66, 8.32, 9.07], [-0.0, 6.65, 9.03], [0.0, 6.65, 11.39], [1.66, 8.32, 11.39], [1.66, 8.32, 13.74], [-0.01, 6.64, 13.81], [0.05, 6.58, 16.07], [1.68, 8.33, 16.48], [-0.0, 9.98, 6.78], [-1.67, 1.66, 6.7], [-1.66, 1.66, 9.07], [-0.0, 9.98, 9.03], [0.0, 9.98, 11.39], [-1.66, 1.66, 11.39], [-1.67, 1.66, 13.66], [0.01, 9.96, 13.8], [-0.08, 9.92, 16.07], [-1.72, 1.78, 16.85], [-5.53, 12.56, 27.92], [-4.75, 11.04, 25.69], [-3.77, 12.43, 24.54], [-5.5, 12.57, 23.34], [-4.73, 11.05, 22.08], [-3.74, 12.43, 20.79], [-5.52, 12.55, 19.6], [-4.77, 11.11, 18.38], [1.95, 7.57, 27.92], [-7.24, 12.7, 25.69], [-6.26, 14.09, 24.54], [1.99, 7.58, 23.34], [-7.22, 12.69, 22.1], [-6.25, 14.06, 20.84], [1.98, 7.54, 19.67], [-7.36, 12.61, 18.52], [-5.32, 15.47, 27.92], [-4.54, 13.95, 25.69], [-6.89, 5.36, 24.54], [-5.29, 15.48, 23.34], [-4.51, 13.95, 22.08], [-6.84, 5.36, 20.78], [-5.3, 15.45, 19.64], [-4.58, 13.99, 18.47], [-0.54, 9.24, 27.92], [0.24, 7.71, 25.69], [1.22, 9.1, 24.54], [-0.5, 9.24, 23.34], [0.25, 7.72, 22.11], [1.22, 9.09, 20.86], [-0.47, 9.3, 19.68], [0.27, 7.87, 18.49], [2.16, 10.48, 27.92], [2.95, 8.96, 25.69], [-9.38, 7.02, 24.54], [2.2, 10.49, 23.34], [-7.01, 15.6, 22.11], [-9.37, 6.98, 20.85], [2.26, 10.44, 19.68], [-7.04, 15.47, 18.48], [-8.44, 8.4, 27.92], [-7.66, 6.88, 25.69], [-6.68, 8.27, 24.54], [-8.41, 8.41, 23.34], [-7.62, 6.87, 22.08], [-6.63, 8.25, 20.79], [-8.4, 8.38, 19.7], [-7.76, 6.89, 18.45], [-3.04, 10.9, 27.92], [-2.25, 9.38, 25.69], [-1.27, 10.76, 24.54], [-3.0, 10.9, 23.34], [-2.25, 9.39, 22.09], [-1.28, 10.79, 20.84], [-3.0, 10.92, 19.57], [-2.15, 9.36, 18.52], [-0.33, 12.15, 27.92], [0.45, 10.62, 25.69], [-1.9, 2.03, 24.54], [-0.3, 12.15, 23.34], [0.47, 10.64, 22.1], [-1.88, 2.03, 20.87], [-0.27, 12.2, 19.62], [0.62, 10.76, 18.58], [-0.96, 3.41, 27.92], [-0.17, 1.89, 25.69], [0.81, 3.28, 24.54], [-0.92, 3.42, 23.34], [-0.15, 1.88, 22.11], [0.82, 3.27, 20.87], [-0.85, 3.41, 19.7], [-0.13, 1.82, 18.49], [-8.23, 11.32, 27.92], [-7.45, 9.79, 25.69], [-6.47, 11.18, 24.54], [-8.2, 11.32, 23.34], [-7.42, 9.78, 22.09], [-6.44, 11.15, 20.82], [-8.22, 11.29, 19.72], [-7.61, 9.78, 18.47], [-2.83, 13.81, 27.92], [-2.04, 12.29, 25.69], [-4.39, 3.69, 24.54], [-2.79, 13.81, 23.34], [-2.03, 12.31, 22.08], [-4.38, 3.7, 20.79], [-2.77, 13.81, 19.54], [-1.96, 12.24, 18.4], [-3.45, 5.08, 27.92], [-2.67, 3.55, 25.69], [-1.69, 4.94, 24.54], [-3.42, 5.08, 23.34], [-2.65, 3.57, 22.09], [-1.7, 4.96, 20.84], [-3.38, 5.1, 19.55], [-2.4, 3.59, 18.46], [-0.75, 6.32, 27.92], [0.04, 4.8, 25.69], [1.01, 6.19, 24.54], [-0.71, 6.33, 23.34], [0.05, 4.8, 22.11], [1.0, 6.2, 20.86], [-0.67, 6.37, 19.68], [0.06, 4.85, 18.5], [-5.95, 6.74, 27.92], [-5.16, 5.22, 25.69], [-4.18, 6.6, 24.54], [-5.91, 6.74, 23.34], [-5.14, 5.23, 22.06], [-4.18, 6.62, 20.76], [-5.9, 6.74, 19.52], [-5.08, 5.19, 18.34], [-3.24, 7.99, 27.92], [-2.46, 6.46, 25.69], [-1.48, 7.85, 24.54], [-3.21, 7.99, 23.34], [-2.45, 6.47, 22.08], [-1.49, 7.88, 20.85], [-3.2, 8.0, 19.57], [-2.24, 6.48, 18.44], [-5.74, 9.65, 27.92], [-4.96, 8.13, 25.69], [-3.98, 9.51, 24.54], [-5.7, 9.66, 23.34], [-4.93, 8.13, 22.06], [-3.99, 9.54, 20.78], [-5.72, 9.65, 19.55], [-4.93, 8.17, 18.33]], "largest_force_eV_per_A": 0.06}, "run_times": ["structure search with the learned potential PET-MAD and D3 (238 atoms): 241 s on 16 vCPUs (AMD EPYC).", "r²SCAN+rVV10 relaxation of a slab in our DFT code, 3 runs (110 to 238 atoms): 66 to 691 s each on 16 vCPUs (AMD EPYC, Intel Xeon).", "r²SCAN+rVV10 single point of a slab in our DFT code (238 atoms): 417 s on 60 vCPUs (Intel Xeon).", "r²SCAN+rVV10 single point of a slab in our DFT code, 2 runs (110 to 128 atoms): 183 to 267 s each on 16 vCPUs (Intel Xeon)."]}